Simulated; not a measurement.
{"formula": "MgAl4S7", "space_group": "Pmn2_1", "property": "Pockels effect", "method": {"name": "r²SCAN perturbation theory for χ⁽²⁾, the Raman tensors, the Born charges and the vibrations at Γ, in a clamped cell at 0 K and at low optical frequency", "program": "The DFT code for χ⁽²⁾, the Raman tensors and the refractive indices for the vibrations, the Born charges and the clamped permittivity for the crystal's structure, with our own scripts for combining those by Veithen, Gonze and Ghosez's formula", "known_error": "In our tests on ten bulk crystals with gaps over 1.5 eV in r²SCAN, a main entry was typically 16% from the measured one and 0.6 to 1.3 times it, but three or four times off against films of AlN and GaN, and other entries were rougher."}, "notes": ["r is in Voigt's notation, with x, y and z along a, b and c. Symmetry gives the entries that aren't listed, and all change sign in the inverted crystal.", "Each largest value is over all polarisations of the light and directions of the field. The field's sense, which isn't given, is the one that makes r positive, and its parts' signs follow that.", "A field E changes the refractive index n by −n³rE/2.", "The remaining notes are on the crystal's structure and ground state.", "The gap in r²SCAN is typically 20 to 30% too narrow, by our tests."], "values": {"largest_r_pm_per_V": 0.61, "largest_n3r_pm_per_V": 4.98, "largest_n3r_over_the_permittivity_along_the_field_pm_per_V": 0.73, "of_the_largest_r": {"light_polarised": "at θ = 24° from z and φ = 0° from x", "field": "at θ = 23° from z and φ = 0° from x", "electrons_part_pm_per_V": 0.52, "ions_part_pm_per_V": 0.09, "clamped_permittivity_along_the_field": 7.14, "vibrations_that_give_most": [{"frequency_cm-1": 166, "part_pm_per_V": -0.34, "kinetic_energy": "62% on S, 27% on Al and 11% on Mg"}, {"frequency_cm-1": 264, "part_pm_per_V": 0.25, "kinetic_energy": "68% on S and 25% on Al"}, {"frequency_cm-1": 424, "part_pm_per_V": 0.25, "kinetic_energy": "59% on Al and 41% on S"}]}, "of_the_largest_n3r_over_the_permittivity": {"light_polarised": "along b", "field": "along c", "refractive_index": 2.012, "r_pm_per_V": 0.61, "electrons_part_pm_per_V": -0.37, "ions_part_pm_per_V": 0.98, "clamped_permittivity_along_the_field": 6.8, "vibrations_that_give_most": [{"frequency_cm-1": 84, "part_pm_per_V": 0.44, "kinetic_energy": "46% on S, 33% on Mg and 21% on Al"}, {"frequency_cm-1": 166, "part_pm_per_V": 0.36, "kinetic_energy": "62% on S, 27% on Al and 11% on Mg"}]}, "r_pm_per_V": {"r23": 0.61, "r33": -0.6, "r13": -0.36, "r51": -0.32, "r42": -0.27}, "electrons_parts_pm_per_V": {"r23": -0.37, "r33": -0.06, "r13": -1.02, "r51": -1.09, "r42": -0.38}, "ions_parts_pm_per_V": {"r23": 0.98, "r33": -0.55, "r13": 0.65, "r51": 0.77, "r42": 0.11}, "refractive_indices_for_light_polarised": {"along a": 2.066, "along b": 2.012, "along c": 1.998}}, "structure": {"cell": {"a": 15.02, "b": 6.208, "c": 6.127}, "sites": [["Mg", "2a", 0, 0.0545, 0], ["Al", "4b", 0.1195, 0.6416, 0.1253], ["Al", "4b", 0.2465, 0.8507, 0.637], ["S", "2a", 0, 0.7845, 0.2869], ["S", "4b", 0.1146, 0.7602, 0.7809], ["S", "4b", 0.1187, 0.2899, 0.2061], ["S", "4b", 0.2436, 0.8026, 0.2633]], "relaxed_in": "r²SCAN", "starting_structure": "a guess, made by putting other elements into another crystal's structure, and relaxing or resizing it with learned potentials"}, "ground_state": {"method": "r²SCAN", "program": "dft", "energy_above_hull_meV_per_atom": 83, "magnetic_order": "none"}, "notes_on_the_results": {"notes": ["The electrons' response keeps r²SCAN's own gap, which is about 3.6 eV on its k-mesh, though a mesh can miss the band edges. The cell is clamped, as above its acoustic resonances, so the part that a piezoelectric strain adds is left out.", "The product n³r is largest for about the same light and field as r.", "An assumed error of 0.06 eV/Å² in the force constants could change the r in the largest n³r over the permittivity by about 0.07 pm/V.", "The structure was relaxed with older ones. The vibrations and the Born charges have the older ones too."]}, "run_times": {"this_property": ["r²SCAN DFPT Γ-point phonons, permittivity and Born charges with their ground state (24 atoms, 18 k-points, further k-points of its own for the field's response): 2.0 min on 16 vCPUs (Intel Xeon).", "r²SCAN DFPT Raman tensors and χ⁽²⁾ with their ground state (24 atoms, 9 k-points, further k-points of its own for the field's response): 2.3 min on 16 vCPUs (Intel Xeon).", "Together these used 69 vCPU-minutes."]}}